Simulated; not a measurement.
{"formula": "BaTe", "space_group": "Fm-3m", "property": "infrared spectrum", "method": {"name": "r²SCAN+rVV10, from the harmonic vibrations at Γ and the Born charges, with the response to a field in r²SCAN", "program": "dft", "known_error": "In our tests of r²SCAN on 200 measured infrared and Raman lines of 41 crystals, half of the frequencies were within 1.6% and nine in ten within 7%, soft ones worst, but no intensity was compared with a measurement."}, "notes": ["By symmetry, the optical modes are T1u, seen in infrared spectra alone.", "The lines are at their harmonic, transverse frequencies. Stability away from Γ wasn't calculated. Intensities are areas, averaged over directions and for a mole of the formula as it's written. A relative one has the largest as 100. Only the main shares of the kinetic energy are given.", "The values leave out spin–orbit coupling.", "The remaining notes are on the crystal's structure and ground state.", "The gap in r²SCAN+rVV10 is typically 20 to 30% too narrow, by our tests.", "With spin–orbit coupling a gap in r²SCAN+rVV10 is usually too narrow, so it needn't be nearer the real one than the gap without."], "structure": {"cell": {"a": 7.016}, "sites": [["Ba", "4a", 0, 0, 0], ["Te", "4b", 0.5, 0.5, 0.5]], "relaxed_in": "r²SCAN+rVV10", "starting_structure": "a measured one from the Crystallography Open Database"}, "values": {"infrared_active_lines": 1, "strongest_line_cm-1": 98, "its_intensity_km_per_mol": 281, "total_intensity_km_per_mol": 281, "highest_polar_longitudinal_frequency_cm-1": 141, "lines": [{"frequency_cm-1": 98, "symmetry": "T1u", "relative_intensity": 100, "raman_active": false, "kinetic_energy": "Te 52%, Ba 48%"}]}, "ground_state": {"method": "r²SCAN+rVV10", "program": "dft", "energy_above_hull_meV_per_atom": 0, "magnetic_order": "none"}, "notes_on_the_results": {"notes": ["The Born charges, as means over directions and each element's atoms, are 2.52 for Ba and −2.52 for Te. A flat surface's strongest phonon polariton, at which the permittivity is −1, lies at 135 cm⁻¹."]}, "run_times": {"this_property": ["r²SCAN+rVV10 finite-difference Γ-point phonons with their ground state (2 atoms, 6×6×6 k-mesh): 25 s on 4 vCPUs (AMD EPYC).", "r²SCAN DFPT permittivity and Born charges with their ground state (2 atoms, 6×6×6 k-mesh, 6×6×6 k-mesh for the field's response in a reduced basis): 18 s on 4 vCPUs (AMD EPYC).", "Together these used 2.9 vCPU-minutes."]}}